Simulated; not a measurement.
{"formula": "TlAgNpCl6", "space_group": "P-31c", "property": "electric field gradients and quadrupole couplings", "method": {"name": "r²SCAN+U (U = 1 eV on Np)", "program": "dft", "known_error": "In our tests on 74 crystals, none a known magnet or with a U, 83 quadrupole couplings lay typically 10% from the measured ones, but small ones can be far off, and in four salts with nearly degenerate d orbitals Fe's Mössbauer splittings were mostly 1.6 to 3 times too large."}, "notes": ["The gradients are for atoms at rest. Vzz is the tensor's principal value of largest size. A coupling is the size of eQVzz/h, for the isotope's tabulated quadrupole moment Q (Stone, IAEA, INDC(NDS)-0833, 2021).", "Spin–orbit coupling is left out, which can move the gradients at and beside Tl and Np. In our tests it moved some heavy elements' by next to nothing, and Bi's in Bi₂Se₃ by over half.", "We haven't compared a gradient at Tl with measurement, so the known error doesn't cover it.", "The gradients are those of the magnetic state, whose order, uneven filling of the orbitals or slight distortion can give a site a gradient or an asymmetry that the structure's symmetry forbids. Where it makes a site's atoms differ, the largest is given. An NQR line leaves out the hyperfine field of that order, which would split it.", "The remaining notes are on the crystal's structure and ground state.", "The ground state's moments on neptunium are the spins alone, without the orbital moments that spin–orbit coupling brings. The real moments on neptunium, and their order, may be quite different, or they may vanish.", "r²SCAN+U can choose the wrong magnetic order, or give one to a crystal that really has none."], "caution": "The crystal's structure or ground state is in some doubt; see the notes after the results.", "values": {"sites": {"Tl": {"Vzz_1e21_V_per_m2": -3.65, "asymmetry": 0.0}, "Ag": {"Vzz_1e21_V_per_m2": 0.84, "asymmetry": 0.0}, "Np": {"Vzz_1e21_V_per_m2": null}, "Cl": {"Vzz_1e21_V_per_m2": -5.3, "asymmetry": 0.59, "Vzz_axis": "at 88° to its shortest bond (to Np)", "isotope": "35Cl", "quadrupole_coupling_size_MHz": 10.5, "highest_NQR_line_MHz": 5.53}}}, "structure": {"cell": {"a": 6.888, "c": 14.214}, "sites": [["Tl", "2b", 0, 0, 0], ["Ag", "2c", "1/3", "2/3", 0.25], ["Np", "2d", "2/3", "1/3", 0.25], ["Cl", "12i", 0.015, 0.3662, 0.6423]], "relaxed_in": "r²SCAN+U (U = 1 eV on Np)", "starting_structure": "a calculated one from the Alexandria database"}, "ground_state": {"method": "r²SCAN+U", "program": "dft", "energy_above_hull_meV_per_atom": 10, "magnetic_order": "ferromagnetic", "kind_of_order_is_decided_in_this_method": false}, "notes_on_the_results": {"notes": ["In 10²¹ V/m², Vzz comes out as −4.36 (asymmetry 0.00) at Np. That isn't given as a value, since the f shell may be partly filled, and this calculation can't be relied on for which of its orbitals are filled.", "By Löwdin's projections, Cl's p orbital along the axis of Vzz holds 1.87 electrons, and the two across it 1.77 each on average. These counts move charge from anions to cations, so they compare only between sites with like neighbours, and to about 0.03 electron. In our tests an imbalance of under 0.2 electron followed the gradient poorly.", "The remaining notes are on the crystal's structure and ground state.", "The magnetic order is undecided, since the lowest states are too close to rank with confidence.", "The electrons with a U may settle in several states, and this is the lowest that a search found in this cell."]}, "run_times": {"this_property": ["r²SCAN+U single point with electric field gradients (18 atoms, 75 k-points, spin-polarised): 34 s on 16 vCPUs (Intel Xeon).", "r²SCAN+U single point (18 atoms, 75 k-points, spin-polarised): 43 s on 16 vCPUs (Intel Xeon).", "Together these used 21 vCPU-minutes."]}}